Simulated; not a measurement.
{"formula": "Tl2NiCo3F12", "space_group": "C2/m", "property": "magnetic ground state among collinear orders", "method": {"name": "r²SCAN+U (U = 2.4 eV on Ni and 2.3 eV on Co)", "program": "dft", "known_error": "On oxides and halides with a U in our tests, it told rightly whether a magnet has a net moment or is an antiferromagnet in 158 of 184, missed measured ordered moments by 0.3 μB on average, and gave an order to 10 of 11 that really have none. Its competing phases and elements may have used any of our builds. Put on one zero, their energies agreed within 0.13 meV per atom in nine of ten, but about one magnetic run in fifty ended in another state."}, "notes": ["The moments are spins alone, and a site's is that within a sphere whose radius is about 0.4 of its atom's shortest bond.", "A label such as Co1 counts that element's sites, in the structure's order.", "The values with spin–orbit coupling rest on a further run, with no atom moved and the spins started along c. All the others leave it out.", "In our tests on five chlorides and bromides, the gap in r²SCAN with a U was up to 1.5 eV too narrow. We have tested no fluoride, whose gap may be several eV too narrow.", "With a U, an order of the d orbitals can distort a crystal far more than it really does."], "caution": "Some of these results are doubtful; see the notes after them.", "values": {"magnetic_order": "ferrimagnetic", "kind_of_order_is_decided_in_this_method": true, "net_moment_μB_per_formula_unit": 3.0, "magnetisation_T": 0.13, "site_moments_μB": {"Ni": -1.72, "Co1": -2.57, "Co2": 3.12, "F4": 0.1, "F2": 0.15, "F3": 0.07, "F1": -0.05}, "with_spin_orbit": {"sizes_of_spin_moments_μB": {"Ni": 1.72, "Co": {"from": 2.56, "to": 3.12}}, "net_spin_moment_μB_per_formula_unit": 3.0}, "without_it_on_the_same_k_points": {"sizes_of_spin_moments_μB": {"Ni": 1.72, "Co": {"from": 2.57, "to": 3.12}}, "net_spin_moment_μB_per_formula_unit": 3.0}, "list_of_orders": [{"order": "the ground state's order (spins opposed in none of the Co1–Ni pairs at 3.61 Å, all of the Co1–Co2 pairs at 3.63 Å, all of the Co2–Ni pairs at 3.63 Å and none of the Co2–Co2 pairs at 6.27 Å)", "energy_meV_per_magnetic_atom": -45}, {"order": "spins opposed in all of the Co1–Ni pairs at 3.61 Å, half of the Co1–Co2 pairs at 3.63 Å, half of the Co2–Ni pairs at 3.63 Å and all of the Co2–Co2 pairs at 6.27 Å", "energy_meV_per_magnetic_atom": -37}, {"order": "spins opposed in half of the Co1–Ni pairs at 3.61 Å, all of the Co1–Co2 pairs at 3.63 Å, half of the Co2–Ni pairs at 3.63 Å and half of the Co2–Co2 pairs at 6.27 Å", "energy_meV_per_magnetic_atom": -35}, {"order": "Co opposed to Ni (spins opposed in all of the Co1–Ni pairs at 3.61 Å, none of the Co1–Co2 pairs at 3.63 Å, all of the Co2–Ni pairs at 3.63 Å and none of the Co2–Co2 pairs at 6.27 Å)", "energy_meV_per_magnetic_atom": -22}, {"order": "parallel spins", "energy_meV_per_magnetic_atom": 0}]}, "structure": {"cell": {"a": 12.569, "b": 7.296, "c": 7.238, "beta": 125.04}, "sites": [["Tl", "4i", 0.3395, 0, 0.6454], ["Ni", "2a", 0, 0, 0], ["Co", "2c", 0, 0, 0.5], ["Co", "4e", 0.25, 0.25, 0], ["F", "4i", 0.0776, 0, 0.3277], ["F", "4i", 0.3193, 0, 0.0644], ["F", "8j", 0.1256, 0.1987, 0.0655], ["F", "8j", 0.1357, 0.194, 0.6924]], "relaxed_in": "r²SCAN+U (U = 2.4 eV on Ni and 2.3 eV on Co)", "starting_structure": "a calculated one from the Alexandria database"}, "ground_state": {"method": "r²SCAN+U", "program": "dft", "energy_above_hull_meV_per_atom": 55}, "notes_on_the_results": {"notes": ["By their coarse meshes of k-points, the list's energies can be several meV off.", "The crystal's relaxation began in space group R-3m with 18 atoms in the primitive cell, and didn't keep that symmetry.", "Spins are opposed in all of the Co2–Ni pairs at 3.63 Å and in all of the Co1–Co2 pairs at 3.64 Å.", "This is the lowest state found from 15 collinear starts. The list's distances and energies, per Ni or Co atom, are from rougher runs with fewer k-points, on the structure relaxed from parallel spins. With the two compared states relaxed and with the full k-points, this state lies 48 meV per Ni or Co atom below parallel spins. The list leaves out further states, from −35 up.", "The electrons with a U may settle in several states, and this is the lowest that a search found in this cell. The orbitals with a U have less symmetry than the starting structure, and the atoms were free to follow. A run that starts from free atoms' orbitals, with high parallel spins, ends instead in a metal. Before DFT's relaxation, which may have begun from a structure that a learned potential had relaxed, that lies 6 meV per atom above the lowest state that a search of the orbitals finds."]}}